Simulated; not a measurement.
{"formula": "CeAm2N3", "space_group": "Immm", "property": "orbital make-up of the electronic states", "method": {"name": "r²SCAN, with Löwdin's projections of the states", "program": "our DFT code", "known_error": "In our tests on 61 crystals, our DFT code and VASP agreed within 0.05 eV on a centre and 1 point on a share nine times in ten, but another choice of orbitals often changes a share by 10 to 60% of itself, and typically moves a centre by 0.1 eV, or by 0.3 for an early metal's d and 0.7 for a metal's p."}, "notes": ["Our DFT code projects the states on free atoms' orbitals, made orthogonal by Löwdin's method, and our own script averages over energy, so counts and shares are approximate.", "A shell's centre is the mean energy of the middle 80% of its filled states, over all its element's atoms, and its marks are the means around their 10% and 90% points. Its count includes its share of the bonds, so a formally empty shell has one too.", "What a shell has below the lowest energy that is counted, as in the 2s bands of N, O and F, is left out, so its count can be short.", "Energies are from the Fermi level, and states are counted down to −12 eV. A shell may have gaps between its marks, so its centre is a mean and needn't be a level. Weight in a distant band can pull a mark far out, and the centre too.", "In reality the 5f states of Am are much changed by spin–orbit coupling and by correlation, which are left out, so their figures are only a rough guide.", "Densities of states are of both spins, and are converged to about 5%, except beside narrow peaks and in dips. Those at the Fermi level are averaged over about 0.1 eV, so beside a steep edge they take in its tail.", "The rest of the states lies in shells that aren't named, such as most elements' outer s, or in no orbital, as between the atoms. Most metals' empty p shells aren't projected on, so their neighbours' counts and shares take in part of that weight.", "The d shells of Ce and Am are wide enough to take in part of the neighbours' states, so their weight in the filled states and at the Fermi level can be too high.", "These states are calculated without spin–orbit coupling, which would split Ce 4f.", "The remaining notes are on the crystal's structure and ground state.", "Nearly all the compounds of Am from which the hull is built are copies of like elements' compounds, so a missing competing phase is likelier than usual.", "r²SCAN leaves the 4f electron of trivalent Ce at the Fermi level, which can make an insulator a metal. A partly filled 4f shell has several states in r²SCAN, and a calculation can end in one that is up to 0.1 eV per atom above the lowest.", "A partly filled 5f shell has several states in r²SCAN, and a calculation can end in one that is up to 0.1 eV per atom above the lowest, with another gap and another ranking of the magnetic orders. In our tests, r²SCAN's volumes for metals with moments on americium ran from 4 to 15% too large. In our tests against measurement, r²SCAN bound trivalent americium too weakly, by about 0.8 eV for each Am atom, and tetravalent by 0.4. So it can make americium divalent where it really isn't.", "The ground state's moments on americium are the spins alone, without the orbital moments that spin–orbit coupling brings. In trivalent americium, the usual kind, the orbital moment cancels the spin, so americium may really have no moment.", "DFT can miss strong correlation in the 5f bands of americium, so the real states at the Fermi level may be quite different.", "r²SCAN can give a metal moments that are too large, or that the real one lacks, and can choose the wrong order."], "caution": "The crystal's structure or ground state is in some doubt; see the notes after the results.", "values": {"filled_shells": {"Ce 5d": {"electrons_per_atom": 1.6, "centre_eV": -2.78, "lower_mark_eV": -4.2, "upper_mark_eV": -0.9}, "Ce 4f": {"electrons_per_atom": 0.9, "centre_eV": -1.34, "lower_mark_eV": -3.1, "upper_mark_eV": -0.1}, "Am 6d": {"electrons_per_atom": 1.4, "centre_eV": -2.64, "lower_mark_eV": -4.1, "upper_mark_eV": -0.8}, "Am 5f": {"electrons_per_atom": 6.3, "centre_eV": -0.73, "lower_mark_eV": -1.9, "upper_mark_eV": -0.3}, "N 2p": {"electrons_per_atom": 3.9, "centre_eV": -2.75, "lower_mark_eV": -3.9, "upper_mark_eV": -1.7}}, "states_at_the_fermi_level_per_eV_per_atom": 0.89, "mean_states_per_eV_per_atom_in_ranges_from_the_fermi_level": {"−1.5 to 0 eV": 1.48, "−0.3 to 0 eV": 1.13, "0 to 0.3 eV": 0.69, "0 to 1.5 eV": 1.69}, "shares_at_the_fermi_level_percent": {"Am 5f": 63, "Ce 4f": 18, "Am 6d": 7, "N 2p": 6, "Ce 5d": 4, "the rest": 1}, "states_at_the_fermi_level_per_eV_per_atom_of_its_element": {"Ce 5d": 0.23, "Ce 4f": 0.96, "Am 6d": 0.19, "Am 5f": 1.67, "N 2p": 0.12}}, "structure": {"cell": {"a": 3.568, "b": 5.035, "c": 10.658}, "sites": [["Ce", "2a", 0, 0, 0], ["Am", "4i", 0, 0, 0.3321], ["N", "2d", 0.5, 0, 0.5], ["N", "4j", 0.5, 0, 0.1624]], "relaxed_in": "r²SCAN", "starting_structure": "a guess, made by putting other elements into another crystal's structure, with its cell estimated from like compounds, by learned potentials and a fit to DFT's volumes"}, "ground_state": {"method": "r²SCAN", "program": "our DFT code", "energy_above_hull_meV_per_atom": 8, "magnetic_order": "ferromagnetic"}, "notes_on_the_results": {"notes": ["Within 1.5 eV of the Fermi level the density of states, per eV and atom and averaged over about 0.1 eV, is highest (2.83) at +0.95 eV. It stays above half of that from +0.43 to +1.33 eV. Within 1.5 eV of the Fermi level it is lowest (0.21) at −1.35 eV.", "The remaining notes are on the crystal's structure and ground state.", "Spin–orbit coupling takes the ground state's density of states at the Fermi level from 0.89 to 1.21 per eV per atom. So large a change may come from a sharp peak, and is then unreliable."]}, "run_times": {"this_property": ["Our DFT code, r²SCAN single point with density of states (6 atoms, 11×11×11 k-mesh, 19×19×19 k-mesh for the density of states, spin-polarised): 77 s on 16 vCPUs (Intel Xeon)."]}}